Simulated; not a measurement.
{"formula": "CoAl2", "space_group": "P4/mmm", "property": "relaxed structure and formation energy", "method": {"name": "r²SCAN", "program": "dft", "known_error": "On alloys and other crystals with few anions or none in our tests, it missed measured formation enthalpies by 0.05 eV per atom and volumes by 1.5% on average. Its competing phases and elements may have used any of our builds. Put on one zero, their energies agreed within 0.13 meV per atom in nine of ten, but about one magnetic run in fifty ended in another state."}, "notes": ["A learned potential took the relaxation's first steps, and DFT finished it. No distortion of lower symmetry was looked for, except any that an order of spins or orbitals brings, so the crystal may be unstable against one.", "The hull is built from a list of measured and predicted phases of these elements, in the same method. Most of those were relaxed by a learned potential and then loosely by DFT, which in a few left the potential's cell as it was.", "In our tests the cohesive energies of 22 transition metals missed by 0.4 eV per atom on average, and a compound carries its elements' errors in proportion.", "The states at the Fermi level are averaged over about 0.1 eV.", "The formation energy is relative to ferromagnetic fcc Co (lower in r²SCAN than its usual form) and fcc Al.", "r²SCAN puts the magnetic metals Cr, Fe and Co too low in energy beside many of their compounds, so one that has been made can seem unstable, most of all where that element is among its competing phases. In our tests, the formation energies of CoSb, Co₂P, Zr₂Co, HfCo₂, FeGe, FeSi and Cr₃Si lay about 0.1 to 0.2 eV per atom above measured ones, but those of Pt's alloys with Cr or Fe (CrPt₃, FePt, FePt₃ and Fe₃Pt) lay about as far below."], "caution": "Some of these results are doubtful; see the notes after them.", "values": {"formation_energy_eV_per_atom": -0.358, "energy_above_hull_meV_per_atom": 79, "cohesive_energy_eV_per_atom": 4.33, "band_gap_eV": 0.0, "states_at_fermi_level_per_eV_per_atom": 0.45, "unenhanced_sommerfeld_coefficient_mJ_per_K2_per_mol_of_atoms": 1.05, "density_g_per_cm3": 4.27, "volume_Å3_per_atom": 14.62, "magnetic_order": "none", "dimensions_of_bonding": 3, "is_polar": false, "nearest_neighbours_Å": {"Co–Al": 2.43}, "neighbours": {"Co": "8 Al at 2.43 Å and 2 Co at 2.63 Å", "Al": "4 Co at 2.43 Å and 6 Al (2 at 2.63 and 4 at 2.89 Å)"}, "lowest_mixture_of_other_formulas": [{"formula": "Co2Al5", "space_group": "P6_3/mmc", "share_of_atoms": 0.778, "formation_energy_eV_per_atom": -0.408, "structure_is_from": "the Materials Project"}, {"formula": "CoAl", "space_group": "Pm-3m", "share_of_atoms": 0.222, "formation_energy_eV_per_atom": -0.537, "structure_is_from": "the Materials Project"}], "energy_above_that_mixture_meV_per_atom": 79}, "structure": {"cell": {"a": 4.086, "c": 2.627}, "sites": [["Co", "1a", 0, 0, 0], ["Al", "2e", 0, 0.5, 0.5]], "relaxed_in": "r²SCAN", "before_relaxation": {"source": "a calculated one from the Alexandria database", "space_group": "P4/mmm", "cell": {"a": 4.113, "c": 2.653}, "sites": [["Co", "1a", 0, 0, 0], ["Al", "2e", 0, 0.5, 0.5]]}}, "notes_on_the_results": {"notes": ["Another structure of this formula, one from Alexandria in space group Fd-3m, lies 34 meV per atom below the crystal. That structure has a formation energy of −0.391 eV per atom and 13.0 Å³ per atom, and is listed with 24 atoms in its primitive cell. On its own mesh of k-points, that structure's gap is zero in r²SCAN.", "No lower state came from starting with parallel or opposed spins."]}, "run_times": {"relaxation_and_ground_state": ["The learned potential PET-OMat, first guess at the structure, which DFT may not use (3 atoms): 7 s on 4 vCPUs (Intel Xeon).", "r²SCAN single point, 11 runs: from 4 s (6 atoms, 360 k-points, spin-polarised, light settings) to 9 s (6 atoms, 324 k-points, spin-polarised, light settings) on 4 vCPUs, summing to 67 s.", "r²SCAN relaxation (3 atoms, 882 k-points, 4 steps): 7 s on 4 vCPUs (Intel Xeon).", "r²SCAN relaxation (3 atoms, 4,608 k-points, 5 steps): 6 s on 16 vCPUs (AMD EPYC).", "r²SCAN single point with band energies (3 atoms, 980 k-points, bands at 418 k-points): 11 s on 4 vCPUs (Intel Xeon).", "Together these used 7.7 vCPU-minutes."]}}